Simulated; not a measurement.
{"formula": "Nb2Ru3Ge2", "space_group": "R3m", "property": "surface energy and band edges", "of": {"face": "(1 0 -1 4)", "terminations": ["3 Ru, with NbGe at 1.44 Å beneath it as cut", "NbGe, with NbGe at 0.13 Å beneath it as cut"]}, "method": {"name": "r²SCAN on a slab, with HSE06 for the band edges that are marked so", "program": "dft", "known_error": "We haven't tested such a face's values against measurement."}, "notes": ["The surface stress is rough: in our test on one face of a metal, it went from 0.8 to 1.9 N/m with the mesh and the thickness.", "The slab's two sides differ, so its energy and stress are their means, and any pair of numbers is in the order of the terminations.", "The slab is bare and stoichiometric. A learned potential (PET-OMat) chose its cut and starting positions, from which r²SCAN relaxed it, with its middle held. A reconstruction may have been missed.", "The remaining notes are on the crystal's structure and ground state.", "In an intermetallic compound, boride, carbide or silicide of a transition metal, the gap in r²SCAN can be too wide as well as too narrow."], "caution": "Some of these results are doubtful; see the notes after them.", "structure": {"cell": {"a": 4.29, "c": 20.887}, "sites": [["Nb", "3a", 0, 0, 0], ["Nb", "3a", 0, 0, 0.4899], ["Ru", "3a", 0, 0, 0.1223], ["Ru", "3a", 0, 0, 0.6185], ["Ru", "3a", 0, 0, 0.8713], ["Ge", "3a", 0, 0, 0.2527], ["Ge", "3a", 0, 0, 0.7411]], "relaxed_in": "r²SCAN", "starting_structure": "a calculated one from the Open Quantum Materials Database", "slab": {"atoms": 42, "thickness_A": 18.2, "surface_cell": {"a": 4.29, "b": 8.54, "gamma": 90.0}}}, "values": {"mean_surface_energy_J_per_m2": 2.71, "ionisation_energy_eV": null, "electron_affinity_eV": null, "mean_tensile_surface_stress_averaged_over_directions_N_per_m": 3.4, "outer_atoms_move_out_from_slab_middle_A": [{"Ru": -0.18}, {"Ge": -0.02, "Nb": 0.02}]}, "ground_state": {"method": "r²SCAN", "program": "dft", "energy_above_hull_meV_per_atom": 0, "magnetic_order": "none"}, "notes_on_the_results": {"notes": ["Once relaxed, the slab seems to have an electric field inside, which tilts its levels from one face to the other. So its levels are unreliable, and aren't given as values.", "The slab has no gap, because its faces have states of their own or charge passes between them. Moments or a larger reconstruction could open a gap and lower the energy.", "The cut breaks 16.4 Nb–Ru (2.58 to 2.69 Å), 16.4 Ru–Ge (2.56 to 2.72 Å) and 8.2 Nb–Ge (2.92 to 3.01 Å) bonds per nm², besides 5.5 Ru–Ru (2.99 to 3.02 Å) contacts, for the two new faces together.", "Another cut of this face gives 2.55 J/m², as the mean of its two sides."]}, "run_times": {"this_property": ["The learned potential PET-OMat, first guess at the structure, which DFT may not use (7 atoms): 9 s on 4 vCPUs (Intel Xeon).", "The learned potential PET-OMat, screening and relaxations of candidate slabs, 5 runs (at most 128 atoms): from 35 s (1 face) to 3.9 min (14 faces) on 16 vCPUs, summing to 7.0 min.", "r²SCAN single point, 14 runs: from 15 s (7 atoms, 245 k-points) to 5.0 min (7 atoms, 1,872 k-points) on 4 vCPUs, summing to 19 min.", "r²SCAN single point, 33 runs: from 12 s (14 atoms, 192 k-points) to 6.7 min (84 atoms, 56 k-points, cell with vacuum) on 16 vCPUs, summing to 60 min.", "r²SCAN relaxation in a fixed cell, 15 runs (cell with vacuum): from 34 s (28 atoms, 18 k-points, 7 steps) to 4.9 min (84 atoms, 25 k-points, 7 steps) on 16 vCPUs, summing to 28 min.", "HSE06 single point with band energies (7 atoms, 196 k-points, bands at 4 k-points): 24 s on 16 vCPUs (AMD EPYC).", "r²SCAN single point with band energies (7 atoms, 196 k-points, bands at 1 k-point): 9 s on 4 vCPUs (AMD EPYC).", "HSE06 single point, 5 runs (cell with vacuum): from 2.2 min (28 atoms, 15 k-points) to 8.1 min (56 atoms, 9 k-points) on 16 vCPUs (AMD EPYC), summing to 21 min.", "Together these used 32 vCPU-hours.", "These runs were for 8 cuts of its faces together."]}}